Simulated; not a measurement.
{"formula": "La2SiO5", "space_group": "P2_1/c", "property": "point defect", "of": {"defect": "Dy on La's site", "site": ["La", "4e", 0.0106, 0.125, 0.233]}, "method": {"name": "r²SCAN supercell at one k-point, searched from several starting structures in PBEsol, corrected for its size, and set against HSE06's band edges, with the 4f electrons of Dy held in the core, as many as Dy³⁺ has", "program": "VASP 6.6.1, with our DFT code for the band edges and the permittivity, and pydefect 0.10.1 for the correction", "known_error": "This sort of defect wasn't checked systematically, but donors' levels deeper than 0.1 eV were 0.4 eV from measured ones on average, and anion vacancies' 0.6 eV; any level at which the 4f shell of Dy gains or loses an electron is missing, and so is any charge that needs one, and localised holes were up to 0.8 eV too deep; formation energies were 0.5 eV off for Schottky and Frenkel pairs, nearly all in halides, and a like calculation of neutral oxygen vacancies was 0.8 eV off."}, "notes": ["The remaining notes are on the crystal's structure and ground state.", "The gap in r²SCAN is typically 20 to 30% too narrow, by our tests."], "caution": "Some of these results are doubtful; see the notes after them.", "structure": {"cell": {"a": 9.307, "b": 7.591, "c": 7.023, "beta": 108.86}, "sites": [["La", "4e", 0.0106, 0.125, 0.233], ["La", "4e", 0.3895, 0.1566, 0.0947], ["Si", "4e", 0.299, 0.5755, 0.0421], ["O", "4e", 0.112, 0.1269, 0.9531], ["O", "4e", 0.1207, 0.6313, 0.9944], ["O", "4e", 0.2916, 0.0725, 0.3674], ["O", "4e", 0.3656, 0.0372, 0.7515], ["O", "4e", 0.4087, 0.7412, 0.0529]], "relaxed_in": "r²SCAN", "starting_structure": "a calculated one from the Materials Project"}, "values": {"host_band_gap_eV": 6.24, "stable_charges": [2, 1, 0, -1], "further_charges_may_be_stable": true, "transition_levels": [{"charges": "+2/+1", "above_valence_band_eV": null, "below_conduction_band_eV": null}, {"charges": "+1/0", "above_valence_band_eV": 0.83, "below_conduction_band_eV": 5.41, "kind": "hole localised at the defect"}, {"charges": "0/-1", "above_valence_band_eV": null, "below_conduction_band_eV": null}], "formation_energy_with_fermi_level_at_valence_band_top_eV": {"+2": -1.14, "+1": -0.61, "0": 0.21, "-1": null}, "formation_energy_with_fermi_level_in_mid_gap_eV": 0.21, "growth_for_these_energies": {"favours_the_defect": "most", "chemical_potentials_from_elements_at_0_K_eV": {"Dy": -2.37, "La": -2.06}, "in_equilibrium_with": ["solid Dy₂SiO₅ from the Materials Project"]}, "unpaired_electrons_outside_4f_shells": {"+2": 0, "+1": 1, "0": 0, "-1": 1}, "capture_of_a_carrier": {"charge_before": 1, "captures": "electron", "zero_phonon_line_eV": 5.41, "relaxation_energy_eV": 1.22, "mean_phonon_energy_meV": 40, "huang_rhys_factor": 30.5, "classical_barrier_to_nonradiative_capture_eV": 3.58, "emission_peak_if_radiative_eV": 4.18, "emission_width_at_300_K_eV": 0.65}}, "ground_state": {"method": "r²SCAN", "program": "our DFT code", "energy_above_hull_meV_per_atom": 0, "magnetic_order": "none"}, "notes_on_the_results": {"notes": ["Charges from +4 to −2 were calculated, in a supercell of 64 atoms whose images lie 9.7 Å apart. There, at one mean-value k-point, away from Γ, VASP relaxed 22 defect structures with PBEsol, and then, with r²SCAN, the best at each charge that the defect held. A relaxation stops, often at its first step in the second functional, once it is predicted to gain under 4 meV more in the first or 8 meV in the second, and that gain is counted. One that runs out of steps may have up to 50 meV left. The size correction (after Kumagai and Oba) uses a static permittivity of 13.3 to 15.9 by axis. Of two sites it is on the one that is lowest at a charge of 0, by 0.27 eV in PBEsol. Its other charges were started only there, and on another site its levels may differ.", "Aligned by the mean electrostatic potential, HSE06's valence-band top lies 0.71 eV below r²SCAN's, and its conduction-band bottom 0.40 eV above r²SCAN's, whose gap is 5.13 eV with the supercell's settings. Unless it is said below, a deep level stays put while those edges move, so its depth changes by that edge's shift.", "The level (+2/+1) isn't settled, since if the localised hole comes out too deep, it comes out too near the valence band. The crossing (+2/0) doesn't depend on that, and lies 0.68 eV above the valence-band top. At the level (+1/0) the hole is localised on a single O (one with 1 Dy and 3 La neighbours). Its energy is taken from the orbital that it empties, in the distorted cell with that orbital filled, since r²SCAN would spread it out, and moves with the valence-band top from r²SCAN to HSE06. It isn't clear whether one of its orbitals shifts with a band edge from r²SCAN to HSE06, which leaves its acceptor level (between 5.79 and 6.18 eV above the valence-band top) unsettled.", "At a charge of 0, it has 7 O at 2.28 to 2.57 Å, where La had 7 O at 2.39 to 2.64 Å. At a charge of −1, with one unpaired electron and 65% of the atoms' spin on three La, it has 7 O at 2.18 to 2.59 Å, where La had 7 O at 2.39 to 2.64 Å. At a charge of +2, it has 7 O at 2.17 to 2.45 Å, where La had 7 O at 2.39 to 2.64 Å, and lies 0.4 Å off the site, and 2 O atoms have moved 0.8 Å towards the defect's site. At a charge of +3, with one unpaired electron and 84% of the atoms' spin on two O, it has 7 O at 2.11 to 2.41 Å, where La had 7 O at 2.39 to 2.64 Å, and lies 0.5 Å off the site, and one O atom has moved 1.0 Å towards the defect's site. At a charge of +1 the defect has the localised hole. 73% of its orbital is on one O, with 7% on another O nearby. The first O's bond to Dy, of 2.28 Å, lengthens by 0.08 Å, and its 3 bonds to La, of 2.45 to 2.51 Å, lengthen by between 0.10 and 0.20 Å.", "At a charge of +1 the defect can capture an electron from the conduction-band bottom, which frees 5.41 eV. The atoms then move, by 3.7 amu^½ Å in mass-weighted distance, and give 1.22 eV to phonons, so the emission peaks at 4.18 eV. Of that relaxation, 0.42 eV is the correction for the cell's size, mostly for the ions' polarisation beyond it. The motion and its forces are only those within the cell. By the forces that set off that motion, the phonons' mean energy is 40 meV, and so the Huang–Rhys factor is 31. That makes the band 0.52 eV wide at half its height in the cold, and 0.65 eV at 300 K. The two states' parabolas cross 3.6 eV up, which is the classical barrier to capture without light. Any error in HSE06's gap passes into these energies. Stiff modes rule the phonons' mean energy, so the Huang–Rhys factor is a lower bound. This isn't the light of a transition within Dy's own d or f shells, which wasn't calculated. In our tests in GaN, this method's emission peaks were 0.15 to 0.9 eV too low.", "The 4f electrons of Dy are held in the core, so any band edge, level or trapping that they would bring is left out. Much of the conduction-band bottom lies on La, whose 4f levels r²SCAN misplaces, so the defect's levels are less sure than usual.", "At a charge of +3 the last hole lies on the host, is repelled by the defect, and is bound by less than the valence-band top moves from r²SCAN to HSE06, so that charge isn't counted. By this method a hole also traps itself in the perfect crystal, by 0.65 eV, so no more than the rest of its depth binds it to the defect. Whether a charge more positive than +2 is stable isn't known, since that turns on an energy that this method can't give.", "These numbers aren't settled, and are only for information. With the Fermi level at the valence-band top, the formation energy came out at −1.59 eV at a charge of +3, 6.00 eV at −1 and 12.74 eV at −2. Counted from the valence-band top, the runs put the level (+3/+2) at 0.45 eV, the level (+2/+1) at 0.53 eV and the level (0/−1) at 5.79 eV.", "O₂ is taken as no richer than at 1000 K and 1 bar, and all else is at 0 K. With the Fermi level less than 0.61 eV above the valence-band top its energy is below zero, so it would form until it had pushed the Fermi level back.", "The charge +1 is stable by only 0.15 eV, which is within this method's error, so it may not be stable at all. An electron that might trap itself beside it wasn't sought. This Dy has no valence electron left to give once the defect's charge is 0, so at +2 the further holes are on the host's atoms, some of which may have formed a new bond. Only the nearest neighbours are listed, so longer bonds may be left out. HSE06 often makes so wide a gap too narrow, by a few tenths of an eV or, in the widest, by over 2 eV, so levels may lie further from one edge or both than is given, and one just inside the true gap may be missed. The edges' error also passes into the formation energies of charged states, and of those with a shallow or localised carrier.", "The remaining notes are on the crystal's structure and ground state.", "Learned potentials relaxed some other structures of this formula and put them higher, and DFT didn't calculate them, so one may still be lower."]}, "run_times": {"this_property": ["Our DFT code, r²SCAN single point (32 atoms, 24 k-points): 11 s on 4 vCPUs (AMD EPYC).", "Our DFT code, HSE06 single point with band energies (32 atoms, 12 k-points, bands at 4 k-points): 3.3 min on 16 vCPUs (AMD EPYC).", "Our DFT code, r²SCAN single point with band energies (32 atoms, 54 k-points, bands at 4 k-points): 13 s on 16 vCPUs (Intel Xeon).", "Our DFT code, r²SCAN DFPT Γ-point phonons, permittivity and Born charges with their ground state (32 atoms, 24 k-points, further k-points of its own for the field's response): 65 s on 16 vCPUs (AMD EPYC).", "pydefect, finite-size charge corrections, 34 runs: 2 to 7 s each on 4 vCPUs, summing to 1.7 min.", "Its runs, timed or not, include those on the perfect crystal, and any on an element, but not those behind its hull of competing phases."]}}